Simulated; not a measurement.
{"formula": "LaIn8", "space_group": "I4/mmm", "property": "optical response and colour of a metal", "method": {"name": "r²SCAN", "program": "dft", "known_error": "In our tests on 21 metals, its reflectance near 633 nm missed the measured one by 4 percentage points in the median, but by 19 to 28 in copper, TiN and AuAl₂, and in an earlier test by 38 in VN."}, "notes": ["The spectrum is that of independent particles, without local fields or spin–orbit coupling. The free electrons' damping isn't calculated, but taken as 0.1 eV. The transitions between bands are smeared by 0.1 eV, and their lifetimes, which would smooth peaks and dips, are left out.", "A reflectance is a flat surface's at normal incidence, and the colour is that of its mirror reflection in daylight. They and ε are means over polarisations. The film is free-standing and has that mean ε, and the sunlight is AM1.5G. The sphere is far smaller than the wavelength, and a value for a range is a mean over photon energy.", "r²SCAN misplaces the f levels of La, so the transitions from or to them are unreliable.", "The lowest plasmon is taken as the first energy at which ε₁ rises through zero with an ε₂ under 2, or under 5 if that zero is sharp. The strongest peak of energy loss can lie far higher. Over 8 eV ε₁ often grazes zero, so the plasmon can be many eV wide, and another zero could have counted. Its energy hasn't been tested against measurement."], "values": {"unscreened_plasma_energy_of_free_electrons_eV": 5.37, "least_unscreened_plasma_energy_over_polarisations_eV": 5.19, "polarisation_of_plasmon_and_onset": "none, as they are those of the mean ε", "lowest_plasmon_eV": 11.22, "interband_onset_eV": null, "reflectance_percent": {"450 nm": 81, "550 nm": 83, "633 nm": 82, "650 nm": 83}, "permittivity_at_633_nm": {"ε1": -35, "ε2": 28}, "interband_ε2": {"0.5 eV": 147, "0.75 eV": 101, "1 eV": 83, "1.25 eV": 75, "1.5 eV": 55, "2 eV": 26, "3 eV": 8.6, "5 eV": 2.3}, "plasmonic_quality_−ε1/ε2_at_633_nm": 1.2, "colour_CIELAB": {"L*": 93, "a*": -1, "b*": 1, "C*": 1}, "sunlight_absorbed_by_an_opaque_piece_percent": 19, "daylight_through_a_10_nm_film_percent": 12, "width_of_hyperbolic_range_eV": 0.0, "absorption_of_a_small_sphere_in_water_um2_per_um3": {"400 to 700 nm": 6.5, "700 to 1350 nm": 1.7}, "mean_interband_ε2_from_800_to_2500_nm": 89}, "structure": {"cell": {"a": 9.994, "c": 4.806}, "sites": [["La", "2a", 0, 0, 0], ["In", "8h", 0.3232, 0.3232, 0], ["In", "8i", 0.3431, 0, 0]], "relaxed_in": "r²SCAN", "starting_structure": "a calculated one from the Alexandria database"}, "ground_state": {"method": "r²SCAN", "program": "dft", "energy_above_hull_meV_per_atom": 60, "magnetic_order": "none"}, "notes_on_the_results": {"notes": ["The free electrons' plasma energy is 5.37 eV (5.2 across c and 5.7 along c). With the transitions between bands, the lowest plasmon lies at 11.22 eV, where the mean ε₁ rises through zero and ε₂, with the free electrons' part, is 0.13.", "The mean ε₂ of the transitions between bands is already over 1 at 0.3 eV, the lowest energy that is looked at, so no onset is given. A clear window, in which it stays under 1 just above the plasmon, is looked for only where the plasmon lies under 5 eV.", "The absorption of a small sphere of it in water has no strong, clear peak between 0.5 and 5 eV, but rises to 105 μm² per μm³ by 5 eV. The sphere's plasmon needs ε₁ near −3.5 and a small ε₂."]}, "run_times": {"this_property": ["r²SCAN single point with independent-particle optics (9 atoms, 320 k-points, 80-point k-mesh for the optics, 139 bands, k·p interpolation between the k-points): 82 s on 4 vCPUs (AMD EPYC)."]}}